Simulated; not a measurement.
{"material": "Al₀.₇₅Ga₀.₂₅As₀.₁₈₇₅P₀.₆₂₅Sb₀.₁₈₇₅/Si₀.₁₂₅Ge₀.₈₇₅ on GaAs(110)", "family": "junctions between semiconductors of different families", "design": {"substrate": "GaAs", "face": "110", "first": "Al0.75Ga0.25As0.1875P0.625Sb0.1875", "second": "Si0.125Ge0.875"}, "junction": "Al₀.₇₅Ga₀.₂₅As₀.₁₈₇₅P₀.₆₂₅Sb₀.₁₈₇₅/Si₀.₁₂₅Ge₀.₈₇₅ on GaAs(110)", "substrate": "GaAs", "face": "110", "method": "VASP. Each layer is strained to the substrate's lattice and relaxed in r²SCAN+rVV10. Its band edges are HSE06's, plus the shift that spin–orbit coupling gives the valence edge in r²SCAN. A superlattice of the two, relaxed in r²SCAN, lines them up. An alloy's conduction edge is the centre of its lowest unfolded valley. Its valence edge comes from the centre of its cell's three top levels, split again by the standard three-band formula, with its parents' calculated splitting under this strain and the cell's own strength of spin–orbit coupling.", "check_against_measurements": {"summary": "Against 14 measured junctions between families, the barrier for holes missed by 0.38 eV on average and by up to 0.75. Ten have germanium or its tin alloy as one side, six of them from one laboratory, and all ten steps came out too large in size. Only two join a III–V to a II–VI, and both came out about 0.2 eV too small. The other two, with silicon and copper chloride, came out 0.6 eV too small, and silicon-rich layers were left out of these rules after that was seen. Ten were measured on (001), where the offset depends on the interface's make-up, and all were calculated on (110). Barriers for electrons missed by 0.34 on average, their changes were no better than predicting none, and the gaps weren't scored.", "properties": {"barrier for holes": {"bar": "missed, with values 0.38 eV off on average against a bar of 0.34, though its error in a change is 0.17 where predicting no change has 0.49", "least_change_taken_as_resolved": "0.65 eV"}}, "failed": {"barrier for electrons": "an error in a change of 0.34 eV, against a bar of 0.17 and 0.33 for predicting no change"}}, "limits": "The atoms are at rest and the interfaces abrupt. Each layer is taken as coherent and uniform, whether or not it could be grown so. This method's gaps are mostly too small, by up to about 0.3 eV in cubic III–V compounds, 0.5 in cubic II–VI ones and 0.9 in ZnO, so it can close a narrow gap that is really open. Real interfaces between families mix and dope each other, which is left out. Against the centre of the top levels in cells of 256 atoms, in r²SCAN without spin–orbit coupling, an alloy's valence edge was mostly within 0.04 eV, but up to 0.12 too low in alloys of very unlike anions, whose highest, partly localised level lay up to 0.18 above it. The small cell also mixes the valleys, so the conduction edge can lie 0.3 eV above the cell's lowest level, and is then uncertain by about 0.1.", "definition": "A barrier is the step in energy that a carrier meets in passing from the first layer into the second, as the mean of the superlattice's two interfaces. For electrons it is the second layer's conduction edge less the first's, and for holes the first layer's valence edge less the second's.", "barriers_eV": {"HSE06": {"electrons": 0.008, "holes": -0.95}, "HSE06 with spin–orbit coupling": {"electrons": 0.008, "holes": -0.934}}, "alignment_as_calculated": "of type II, with electrons in the first layer and holes in the second, whose edges lie 0.76 eV apart, though its smaller barrier is near enough to zero for the method's error to change the type", "first_layer": {"material": "Al0.75Ga0.25As0.1875P0.625Sb0.1875", "cell": "one special quasirandom structure of 32 atoms", "unstrained_a_by_Vegards_law_A": 5.625, "mean_strain_in_plane_percent": 0.46, "strain_along_growth_axis_percent": -0.35, "mean_tensile_stress_in_plane_GPa": 0.9, "mean_bond_lengths_A": {"Al–As": 2.465, "Al–P": 2.392, "Al–Sb": 2.598, "Ga–As": 2.464, "Ga–P": 2.39, "Ga–Sb": 2.589}, "band_gap_eV": {"HSE06": 1.777, "HSE06 with spin–orbit coupling": 1.69}, "HSE06_valleys_above_conduction_edge_eV": {"X": [0.0, 0.06, 0.04], "Δ": [0.13, 0.15, 0.13], "L": [0.7, 0.73, 0.76, 0.76], "Γ": [0.91]}, "splitting_of_top_two_valence_bands_from_its_parents_under_this_strain_eV": 0.037, "small_cells_own_highest_level_above_the_valence_edge_eV": 0.102, "structure_before_relaxing": {"cell_A": [[7.992, 0.0, 0.0], [0.0, 11.302, 0.0], [0.0, 0.0, 7.933]], "symbols": ["Al", "P", "Al", "P", "Al", "Sb", "Ga", "P", "Al", "P", "Al", "P", "Al", "Sb", "Ga", "P", "Ga", "P", "Al", "As", "Al", "P", "Al", "Sb", "Al", "P", "Al", "As", "Al", "P", "Ga", "As"], "positions_A": [[0.0, 0.0, 0.992], [0.0, 1.413, 2.975], [1.998, 2.826, 2.975], [1.998, 4.238, 0.992], [0.0, 0.0, 4.958], [0.0, 1.413, 6.941], [1.998, 2.826, 6.941], [1.998, 4.238, 4.958], [0.0, 5.651, 0.992], [0.0, 7.064, 2.975], [1.998, 8.476, 2.975], [1.998, 9.889, 0.992], [0.0, 5.651, 4.958], [0.0, 7.064, 6.941], [1.998, 8.476, 6.941], [1.998, 9.889, 4.958], [3.996, 0.0, 0.992], [3.996, 1.413, 2.975], [5.994, 2.826, 2.975], [5.994, 4.238, 0.992], [3.996, 0.0, 4.958], [3.996, 1.413, 6.941], [5.994, 2.826, 6.941], [5.994, 4.238, 4.958], [3.996, 5.651, 0.992], [3.996, 7.064, 2.975], [5.994, 8.476, 2.975], [5.994, 9.889, 0.992], [3.996, 5.651, 4.958], [3.996, 7.064, 6.941], [5.994, 8.476, 6.941], [5.994, 9.889, 4.958]]}, "structure_after_relaxing": {"cell_A": [[7.992, 0.0, 0.0], [0.0, 11.302, 0.0], [0.0, 0.0, 7.927]], "symbols": ["Al", "P", "Al", "P", "Al", "Sb", "Ga", "P", "Al", "P", "Al", "P", "Al", "Sb", "Ga", "P", "Ga", "P", "Al", "As", "Al", "P", "Al", "Sb", "Al", "P", "Al", "As", "Al", "P", "Ga", "As"], "positions_A": [[0.07, -0.115, 1.121], [0.056, 1.386, 2.954], [2.041, 2.807, 2.963], [2.049, 4.241, 1.035], [0.056, -0.098, 4.815], [0.029, 1.393, 6.944], [2.107, 2.944, 6.941], [2.069, 4.235, 4.905], [0.057, 5.557, 1.126], [0.051, 7.099, 2.943], [2.034, 8.487, 2.958], [2.049, 9.89, 1.037], [0.169, 5.636, 4.801], [0.032, 7.087, 6.946], [2.107, 8.626, 6.953], [2.048, 9.892, 4.909], [3.927, 0.028, 1.018], [3.959, 1.387, 2.961], [5.979, 2.632, 2.891], [5.944, 4.253, 1.059], [3.941, 0.048, 4.933], [3.933, 1.391, 6.955], [5.833, 2.788, 7.054], [5.958, 4.25, 4.922], [3.935, 5.713, 1.016], [3.952, 7.094, 2.956], [5.966, 8.374, 2.97], [5.949, 9.89, 1.031], [3.859, 5.795, 4.938], [3.937, 7.108, 6.953], [5.859, 8.514, 6.929], [5.946, 9.896, 4.901]]}}, "second_layer": {"material": "Si0.125Ge0.875", "cell": "one special quasirandom structure of 32 atoms", "unstrained_a_by_Vegards_law_A": 5.623, "mean_strain_in_plane_percent": 0.5, "strain_along_growth_axis_percent": -0.26, "mean_tensile_stress_in_plane_GPa": 1.0, "mean_bond_lengths_A": {"Ge–Ge": 2.451, "Si–Ge": 2.413, "Si–Si": 2.372}, "band_gap_eV": {"HSE06": 0.834, "HSE06 with spin–orbit coupling": 0.764}, "HSE06_valleys_above_conduction_edge_eV": {"L": [0.02, 0.0, 0.09, 0.09], "Δ": [0.17, 0.16, 0.19], "X": [0.32, 0.29, 0.28], "Γ": [0.3]}, "splitting_of_top_two_valence_bands_from_its_parents_under_this_strain_eV": 0.042, "small_cells_own_highest_level_above_the_valence_edge_eV": 0.005, "structure_before_relaxing": {"cell_A": [[7.992, 0.0, 0.0], [0.0, 11.302, 0.0], [0.0, 0.0, 7.928]], "symbols": ["Si", "Si", "Ge", "Ge", "Ge", "Ge", "Ge", "Si", "Ge", "Ge", "Ge", "Ge", "Ge", "Ge", "Ge", "Si", "Ge", "Ge", "Ge", "Ge", "Ge", "Ge", "Ge", "Ge", "Ge", "Ge", "Ge", "Ge", "Ge", "Ge", "Ge", "Ge"], "positions_A": [[0.0, 0.0, 0.991], [0.0, 1.413, 2.973], [1.998, 2.826, 2.973], [1.998, 4.238, 0.991], [0.0, 0.0, 4.955], [0.0, 1.413, 6.937], [1.998, 2.826, 6.937], [1.998, 4.238, 4.955], [0.0, 5.651, 0.991], [0.0, 7.064, 2.973], [1.998, 8.476, 2.973], [1.998, 9.889, 0.991], [0.0, 5.651, 4.955], [0.0, 7.064, 6.937], [1.998, 8.476, 6.937], [1.998, 9.889, 4.955], [3.996, 0.0, 0.991], [3.996, 1.413, 2.973], [5.994, 2.826, 2.973], [5.994, 4.238, 0.991], [3.996, 0.0, 4.955], [3.996, 1.413, 6.937], [5.994, 2.826, 6.937], [5.994, 4.238, 4.955], [3.996, 5.651, 0.991], [3.996, 7.064, 2.973], [5.994, 8.476, 2.973], [5.994, 9.889, 0.991], [3.996, 5.651, 4.955], [3.996, 7.064, 6.937], [5.994, 8.476, 6.937], [5.994, 9.889, 4.955]]}, "structure_after_relaxing": {"cell_A": [[7.992, 0.0, 0.0], [0.0, 11.302, 0.0], [0.0, 0.0, 7.932]], "symbols": ["Si", "Si", "Ge", "Ge", "Ge", "Ge", "Ge", "Si", "Ge", "Ge", "Ge", "Ge", "Ge", "Ge", "Ge", "Si", "Ge", "Ge", "Ge", "Ge", "Ge", "Ge", "Ge", "Ge", "Ge", "Ge", "Ge", "Ge", "Ge", "Ge", "Ge", "Ge"], "positions_A": [[0.005, 0.027, 1.018], [0.009, 1.393, 2.957], [1.965, 2.816, 2.997], [1.994, 4.235, 0.996], [0.028, -0.003, 4.93], [0.009, 1.392, 6.958], [1.992, 2.84, 6.916], [1.99, 4.227, 4.952], [0.005, 5.655, 0.992], [0.009, 7.067, 2.983], [1.994, 8.504, 2.998], [1.966, 9.922, 0.996], [0.029, 5.625, 4.957], [0.01, 7.067, 6.932], [1.99, 8.51, 6.918], [1.993, 9.898, 4.954], [3.991, 0.004, 0.992], [3.987, 1.416, 2.982], [6.025, 2.786, 2.975], [5.998, 4.234, 0.996], [3.968, -0.025, 4.957], [3.986, 1.416, 6.932], [5.999, 2.809, 6.939], [6.003, 4.227, 4.953], [3.991, 5.649, 0.995], [3.987, 7.072, 2.979], [5.998, 8.474, 2.975], [6.025, 9.921, 0.996], [3.968, 5.619, 4.953], [3.987, 7.073, 6.936], [6.003, 8.48, 6.941], [5.998, 9.898, 4.954]]}}, "superlattice_before_relaxing": {"cell_A": [[7.992, 0.0, 0.0], [0.0, 11.302, 0.0], [0.0, 0.0, 31.718]], "symbols": ["Al", "P", "Al", "P", "Al", "Sb", "Ga", "P", "Al", "P", "Al", "P", "Al", "Sb", "Ga", "P", "Ga", "P", "Al", "As", "Al", "P", "Al", "Sb", "Al", "P", "Al", "As", "Al", "P", "Ga", "As", "Al", "P", "Al", "P", "Al", "Sb", "Ga", "P", "Al", "P", "Al", "P", "Al", "Sb", "Ga", "P", "Ga", "P", "Al", "As", "Al", "P", "Al", "Sb", "Al", "P", "Al", "As", "Al", "P", "Ga", "As", "Si", "Si", "Ge", "Ge", "Ge", "Ge", "Ge", "Si", "Ge", "Ge", "Ge", "Ge", "Ge", "Ge", "Ge", "Si", "Ge", "Ge", "Ge", "Ge", "Ge", "Ge", "Ge", "Ge", "Ge", "Ge", "Ge", "Ge", "Ge", "Ge", "Ge", "Ge", "Si", "Si", "Ge", "Ge", "Ge", "Ge", "Ge", "Si", "Ge", "Ge", "Ge", "Ge", "Ge", "Ge", "Ge", "Si", "Ge", "Ge", "Ge", "Ge", "Ge", "Ge", "Ge", "Ge", "Ge", "Ge", "Ge", "Ge", "Ge", "Ge", "Ge", "Ge"], "positions_A": [[0.07, 11.187, 1.121], [0.056, 1.386, 2.954], [2.041, 2.807, 2.963], [2.049, 4.241, 1.035], [0.056, 11.204, 4.815], [0.029, 1.393, 6.944], [2.107, 2.944, 6.941], [2.069, 4.235, 4.905], [0.057, 5.557, 1.126], [0.051, 7.099, 2.943], [2.034, 8.487, 2.958], [2.049, 9.89, 1.037], [0.169, 5.636, 4.801], [0.032, 7.087, 6.946], [2.107, 8.626, 6.953], [2.048, 9.892, 4.909], [3.927, 0.028, 1.018], [3.959, 1.387, 2.961], [5.979, 2.632, 2.891], [5.944, 4.253, 1.059], [3.941, 0.048, 4.933], [3.933, 1.391, 6.955], [5.833, 2.788, 7.054], [5.958, 4.25, 4.922], [3.935, 5.713, 1.016], [3.952, 7.094, 2.956], [5.966, 8.374, 2.97], [5.949, 9.89, 1.031], [3.859, 5.795, 4.938], [3.937, 7.108, 6.953], [5.859, 8.514, 6.929], [5.946, 9.896, 4.901], [0.07, 11.187, 9.048], [0.056, 1.386, 10.881], [2.041, 2.807, 10.89], [2.049, 4.241, 8.963], [0.056, 11.204, 12.742], [0.029, 1.393, 14.872], [2.107, 2.944, 14.869], [2.069, 4.235, 12.833], [0.057, 5.557, 9.054], [0.051, 7.099, 10.871], [2.034, 8.487, 10.886], [2.049, 9.89, 8.964], [0.169, 5.636, 12.728], [0.032, 7.087, 14.874], [2.107, 8.626, 14.881], [2.048, 9.892, 12.837], [3.927, 0.028, 8.945], [3.959, 1.387, 10.888], [5.979, 2.632, 10.819], [5.944, 4.253, 8.987], [3.941, 0.048, 12.861], [3.933, 1.391, 14.883], [5.833, 2.788, 14.981], [5.958, 4.25, 12.85], [3.935, 5.713, 8.943], [3.952, 7.094, 10.884], [5.966, 8.374, 10.897], [5.949, 9.89, 8.959], [3.859, 5.795, 12.865], [3.937, 7.108, 14.881], [5.859, 8.514, 14.856], [5.946, 9.896, 12.828], [0.005, 0.027, 16.873], [0.009, 1.393, 18.812], [1.965, 2.816, 18.852], [1.994, 4.235, 16.85], [0.028, 11.299, 20.785], [0.009, 1.392, 22.813], [1.992, 2.84, 22.771], [1.99, 4.227, 20.807], [0.005, 5.655, 16.847], [0.009, 7.067, 18.838], [1.994, 8.504, 18.852], [1.966, 9.922, 16.851], [0.029, 5.625, 20.812], [0.01, 7.067, 22.786], [1.99, 8.51, 22.773], [1.993, 9.898, 20.808], [3.991, 0.004, 16.847], [3.987, 1.416, 18.837], [6.025, 2.786, 18.83], [5.998, 4.234, 16.851], [3.968, 11.277, 20.812], [3.986, 1.416, 22.787], [5.999, 2.809, 22.794], [6.003, 4.227, 20.807], [3.991, 5.649, 16.85], [3.987, 7.072, 18.834], [5.998, 8.474, 18.83], [6.025, 9.921, 16.851], [3.968, 5.619, 20.808], [3.987, 7.073, 22.79], [6.003, 8.48, 22.795], [5.998, 9.898, 20.809], [0.005, 0.027, 24.804], [0.009, 1.393, 26.743], [1.965, 2.816, 26.783], [1.994, 4.235, 24.782], [0.028, 11.299, 28.716], [0.009, 1.392, 30.745], [1.992, 2.84, 30.703], [1.99, 4.227, 28.738], [0.005, 5.655, 24.778], [0.009, 7.067, 26.77], [1.994, 8.504, 26.784], [1.966, 9.922, 24.783], [0.029, 5.625, 28.744], [0.01, 7.067, 30.718], [1.99, 8.51, 30.704], [1.993, 9.898, 28.74], [3.991, 0.004, 24.779], [3.987, 1.416, 26.769], [6.025, 2.786, 26.761], [5.998, 4.234, 24.782], [3.968, 11.277, 28.743], [3.986, 1.416, 30.719], [5.999, 2.809, 30.726], [6.003, 4.227, 28.739], [3.991, 5.649, 24.782], [3.987, 7.072, 26.765], [5.998, 8.474, 26.762], [6.025, 9.921, 24.783], [3.968, 5.619, 28.739], [3.987, 7.073, 30.722], [6.003, 8.48, 30.727], [5.998, 9.898, 28.74]]}, "superlattice_after_relaxing": {"cell_A": [[7.992, 0.0, 0.0], [0.0, 11.302, 0.0], [0.0, 0.0, 31.718]], "symbols": ["Al", "P", "Al", "P", "Al", "Sb", "Ga", "P", "Al", "P", "Al", "P", "Al", "Sb", "Ga", "P", "Ga", "P", "Al", "As", "Al", "P", "Al", "Sb", "Al", "P", "Al", "As", "Al", "P", "Ga", "As", "Al", "P", "Al", "P", "Al", "Sb", "Ga", "P", "Al", "P", "Al", "P", "Al", "Sb", "Ga", "P", "Ga", "P", "Al", "As", "Al", "P", "Al", "Sb", "Al", "P", "Al", "As", "Al", "P", "Ga", "As", "Si", "Si", "Ge", "Ge", "Ge", "Ge", "Ge", "Si", "Ge", "Ge", "Ge", "Ge", "Ge", "Ge", "Ge", "Si", "Ge", "Ge", "Ge", "Ge", "Ge", "Ge", "Ge", "Ge", "Ge", "Ge", "Ge", "Ge", "Ge", "Ge", "Ge", "Ge", "Si", "Si", "Ge", "Ge", "Ge", "Ge", "Ge", "Si", "Ge", "Ge", "Ge", "Ge", "Ge", "Ge", "Ge", "Si", "Ge", "Ge", "Ge", "Ge", "Ge", "Ge", "Ge", "Ge", "Ge", "Ge", "Ge", "Ge", "Ge", "Ge", "Ge", "Ge"], "positions_A": [[0.066, 11.223, 1.002], [0.06, 1.293, 2.934], [2.027, 2.711, 2.959], [1.997, 4.168, 1.052], [0.058, 11.11, 4.79], [0.027, 1.31, 6.918], [2.107, 2.858, 6.913], [2.076, 4.153, 4.885], [0.06, 5.586, 1.043], [0.055, 7.023, 2.937], [2.022, 8.412, 2.933], [2.003, 9.825, 1.005], [0.173, 5.543, 4.774], [0.033, 7.001, 6.918], [2.106, 8.543, 6.92], [2.055, 9.814, 4.882], [3.938, -0.07, 1.011], [3.956, 1.292, 2.961], [5.99, 2.523, 2.847], [6.003, 4.166, 1.023], [3.944, -0.029, 4.929], [3.937, 1.313, 6.94], [5.834, 2.712, 7.007], [5.953, 4.17, 4.862], [3.944, 5.571, 1.066], [3.95, 7.015, 2.964], [5.98, 8.284, 2.965], [5.998, 9.827, 1.045], [3.859, 5.723, 4.939], [3.94, 7.029, 6.948], [5.863, 8.432, 6.906], [5.944, 9.818, 4.881], [0.071, 11.113, 9.032], [0.057, 1.311, 10.874], [2.041, 2.73, 10.842], [2.05, 4.161, 8.923], [0.056, 11.11, 12.726], [0.02, 1.342, 14.858], [2.121, 2.892, 14.815], [2.069, 4.154, 12.769], [0.06, 5.474, 9.027], [0.051, 7.013, 10.846], [2.032, 8.402, 10.837], [2.047, 9.811, 8.926], [0.171, 5.547, 12.703], [0.019, 7.073, 14.811], [2.111, 8.603, 14.852], [2.046, 9.807, 12.772], [3.93, -0.053, 8.921], [3.959, 1.314, 10.856], [5.98, 2.555, 10.783], [5.947, 4.17, 8.946], [3.944, -0.052, 12.805], [3.936, 1.328, 14.803], [5.814, 2.736, 14.97], [5.963, 4.168, 12.817], [3.938, 5.628, 8.925], [3.953, 7.012, 10.86], [5.969, 8.288, 10.858], [5.953, 9.811, 8.93], [3.863, 5.71, 12.84], [3.951, 7.088, 14.826], [5.854, 8.526, 14.861], [5.95, 9.816, 12.77], [0.005, -0.014, 17.011], [-0.0, 1.488, 18.843], [1.971, 2.912, 18.863], [2.04, 4.28, 16.821], [0.027, 11.4, 20.816], [0.01, 1.48, 22.846], [1.991, 2.928, 22.8], [1.979, 4.313, 20.828], [-0.005, 5.604, 16.949], [0.001, 7.146, 18.85], [1.997, 8.583, 18.883], [1.999, 9.97, 16.87], [0.026, 5.723, 20.842], [0.01, 7.157, 22.817], [1.988, 8.601, 22.806], [1.981, 9.983, 20.835], [3.972, 0.107, 16.865], [3.99, 1.53, 18.854], [6.014, 2.9, 18.885], [5.934, 4.273, 16.866], [3.965, 11.349, 20.809], [3.984, 1.497, 22.793], [5.997, 2.892, 22.837], [6.009, 4.315, 20.863], [3.98, 5.776, 16.847], [3.982, 7.172, 18.851], [5.983, 8.566, 18.844], [5.978, 9.97, 16.835], [3.966, 5.69, 20.812], [3.983, 7.159, 22.795], [6.001, 8.567, 22.821], [6.006, 9.982, 20.83], [0.007, 0.11, 24.824], [0.009, 1.474, 26.754], [1.967, 2.894, 26.83], [1.996, 4.319, 24.821], [0.036, 11.396, 28.724], [0.024, 1.433, 30.772], [1.997, 2.899, 30.736], [1.994, 4.325, 28.782], [0.005, 5.74, 24.804], [0.008, 7.15, 26.794], [1.995, 8.584, 26.829], [1.967, 10.006, 24.824], [0.033, 5.722, 28.772], [0.026, 7.076, 30.801], [2.0, 8.537, 30.719], [1.993, 9.988, 28.785], [3.99, 0.091, 24.796], [3.99, 1.495, 26.794], [6.027, 2.87, 26.792], [5.995, 4.32, 24.818], [3.965, 11.366, 28.779], [3.979, 1.44, 30.8], [6.002, 2.829, 30.687], [6.001, 4.323, 28.76], [3.99, 5.74, 24.796], [3.989, 7.159, 26.784], [5.999, 8.564, 26.801], [6.025, 10.007, 24.814], [3.966, 5.715, 28.76], [3.976, 7.069, 30.806], [5.998, 8.466, 30.715], [6.003, 9.985, 28.791]]}, "run_times": ["r²SCAN+rVV10 relaxation of a strained layer in VASP, 2 runs (32 atoms): 2,026 to 2,662 s each on 16 vCPUs (AMD EPYC, Intel Xeon).", "r²SCAN and HSE06 levels of a strained layer in VASP, 2 runs (32 atoms): 929 to 2,656 s each on 16 vCPUs (AMD EPYC).", "r²SCAN levels of a strained layer, without and with spin–orbit coupling, in VASP, 2 runs (32 atoms): 611 to 1,233 s each on 16 vCPUs (AMD EPYC, Intel Xeon).", "r²SCAN relaxation of the superlattice in VASP (128 atoms): 1,496 s on 60 vCPUs (AMD EPYC)."]}